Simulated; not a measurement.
{"formula": "Ba2LuIrO6", "space_group": "Fm-3m", "property": "magnetic moments under pressure", "method": {"name": "r²SCAN, from cells of slightly less and more volume with the shape and atoms relaxed, at 0 K", "program": "dft", "known_error": "In our tests of r²SCAN on three strongly magnetic metals, the net moment's fall with pressure was within 12% of the measured one in two of them, but three times too small in YFe₂, and in 29 crystals whose d ln m/d ln V was 1 or more, another meta-GGA found no magnetic order in half, and typically differed by a factor of two in the rest."}, "notes": ["The values leave out spin–orbit coupling.", "The remaining notes are on the crystal's structure and ground state.", "Without a U, r²SCAN can turn an insulating oxide or halide with moments into a metal.", "The magnetic orders were compared without spin–orbit coupling, which is strong on Ir, and can change which is lowest.", "r²SCAN can give a metal moments that are too large, or that the real one lacks, and can choose the wrong order."], "caution": "The crystal's structure or ground state is in some doubt; see the notes after the results.", "structure": {"cell": {"a": 8.285}, "sites": [["Ba", "8c", 0.25, 0.25, 0.25], ["Lu", "4a", 0, 0, 0], ["Ir", "4b", 0.5, 0.5, 0.5], ["O", "24e", 0.2623, 0, 0]], "relaxed_in": "r²SCAN", "starting_structure": "a calculated one from the Open Quantum Materials Database"}, "values": {"log_moment_slope_with_log_volume": 0.06, "hydrostatic_bulk_modulus_GPa": 158}, "ground_state": {"method": "r²SCAN", "program": "dft", "energy_above_hull_meV_per_atom": 0, "magnetic_order": "ferromagnetic"}, "notes_on_the_results": {"notes": ["With 2% less and more volume (steps of 0.02 in ln V), and the shape and atoms relaxed, in the same magnetic order, the pressure changes by +3.30 and −3.01 GPa, which is a bulk modulus of 158 GPa.", "The integral of the spin density's size, which is 0.21 μB per atom, changes by −0.12% when squeezed and by +0.13% when stretched, so d ln m/d ln V is 0.06. The net moment doesn't change.", "The remaining notes are on the crystal's structure and ground state.", "The Ir ions lie on a symmetry axis and, by a rough count from the net moment, may have their d level partly filled. Uniform strains that split it led to no clearly lower state, but no run started from a Jahn–Teller distortion that alternates from ion to ion. So r²SCAN could have missed a gap that needs such a distortion, or an order of the orbitals or charges.", "By the formula's charges, its Ir has four 5d electrons, and in an octahedron spin–orbit coupling usually leaves such an ion with no moment (J = 0). So the real crystal may well have no moments on Ir, and no order of them. In our tests K₂OsBr₆ and Ba₂YIrO₆ kept their moments even with the coupling, though both are really non-magnetic (Warzanowski et al., doi:10.1103/PhysRevB.108.125120, 2023; and Hammerath et al., arXiv:1707.06027, 2017)."]}, "run_times": {"this_property": ["r²SCAN relaxation in a fixed cell, 3 runs (10 atoms, 9×9×9 k-mesh, spin-polarised): from 11 s (2 steps) to 17 s (3 steps) on 16 vCPUs (AMD EPYC), summing to 44 s."]}}